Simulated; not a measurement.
{"formula": "Sr3Pd3Cu", "space_group": "C2/m", "property": "electric field gradients and quadrupole couplings", "method": {"name": "r²SCAN", "program": "our DFT code", "known_error": "In our tests on 74 crystals, 83 quadrupole couplings of various elements lay typically 10% from the measured ones, and within 25% four times in five, though small ones can be far off."}, "notes": ["The gradients are for atoms at rest. Vzz is the tensor's principal value of largest size. A coupling is the size of eQVzz/h, for the isotope's tabulated quadrupole moment Q (Stone, IAEA, INDC(NDS)-0833, 2021). A site's number counts its element's sites in the structure's order."], "caution": "Some of these results are doubtful; see the notes after them.", "values": {"sites": {"Sr1": {"Vzz_1e21_V_per_m2": 3.42, "asymmetry": 0.81, "isotope": "87Sr", "quadrupole_coupling_size_MHz": 25.2, "highest_NQR_line_MHz": 3.97}, "Sr2": {"Vzz_1e21_V_per_m2": -2.09, "asymmetry": 0.82, "isotope": "87Sr", "quadrupole_coupling_size_MHz": 15.4, "highest_NQR_line_MHz": 2.42}, "Sr3": {"Vzz_1e21_V_per_m2": 1.25, "asymmetry": 0.7, "isotope": "87Sr", "quadrupole_coupling_size_MHz": 9.23, "highest_NQR_line_MHz": 1.48}, "Pd1": {"Vzz_1e21_V_per_m2": 4.18, "asymmetry": 0.71, "isotope": "105Pd", "quadrupole_coupling_size_MHz": 66.8, "highest_NQR_line_MHz": 18.5}, "Pd2": {"Vzz_1e21_V_per_m2": 7.21, "asymmetry": 0.6, "isotope": "105Pd", "quadrupole_coupling_size_MHz": 115, "highest_NQR_line_MHz": 32.5}, "Pd3": {"Vzz_1e21_V_per_m2": 7.17, "asymmetry": 0.72, "isotope": "105Pd", "quadrupole_coupling_size_MHz": 114, "highest_NQR_line_MHz": 31.7}, "Cu": {"Vzz_1e21_V_per_m2": 1.65, "asymmetry": 0.29, "Vzz_axis": "at 75° to its shortest bond (to Pd)", "isotope": "63Cu", "quadrupole_coupling_size_MHz": 8.78, "highest_NQR_line_MHz": 4.45}}}, "structure": {"cell": {"a": 11.118, "b": 4.366, "c": 15.242, "beta": 110.7}, "sites": [["Sr", "4i", 0.0362, 0, 0.3892], ["Sr", "4i", 0.1018, 0, 0.922], ["Sr", "4i", 0.2497, 0, 0.2363], ["Pd", "4i", 0.3618, 0, 0.4581], ["Pd", "4i", 0.3912, 0, 0.9201], ["Pd", "4i", 0.4505, 0, 0.759], ["Cu", "4i", 0.2583, 0, 0.5978]], "relaxed_in": "r²SCAN", "starting_structure": "a calculated one from the Alexandria database"}, "ground_state": {"method": "r²SCAN", "program": "our DFT code", "energy_above_hull_meV_per_atom": 34, "magnetic_order": "none"}, "notes_on_the_results": {"notes": ["By Löwdin's projections, Cu's d orbitals hold 9.79 electrons, and dxy + dx²−y² − (dxz + dyz)/2 − dz² is −0.01, with z along the axis of Vzz. These counts move charge from anions to cations, so they compare only between sites with like neighbours, and to about 0.03 electron. A positive imbalance makes Vzz more positive, but uneven p orbitals, which aren't counted, often outweigh it.", "The gradient at Pd1, Pd2 and Pd3 is what is left of large parts that cancel. In our repeats of gradients over 0.3 × 10²¹ V/m² that passed our other checks, our DFT code's and VASP's sizes differed by over a quarter at 3 of 36 sites of Pd and 12 of 55 of Pt.", "At Sr1, Sr2, Sr3, Pd1, Pd2 and Pd3, a coarser mesh of k-points may change the gradient by up to a quarter, or by 0.04 × 10²¹ V/m² where it is small.", "Where the asymmetry is near 1, Vzz's sign and axis say little."]}, "run_times": {"this_property": ["Our DFT code, r²SCAN single point with electric field gradients, 2 runs (14 atoms): 28 s (720 k-points) and 29 s (288 k-points) on 16 vCPUs.", "Our DFT code, r²SCAN single point (14 atoms, 288 k-points): 40 s on 16 vCPUs (AMD EPYC).", "Together these used 26 vCPU-minutes."]}}